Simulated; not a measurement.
{"material": "amorphous Ta₆₁Ti₃₉ oxide", "family": "amorphous high-κ oxides", "design": {"base": "Ta", "second": "Ti", "second_percent": 39, "third": null, "third_percent": 0, "fourth": null, "fourth_percent": 0, "nitrogen": 0}, "nominal_atomic_percent": {"O": 69.74, "Ta": 18.46, "Ti": 11.8}, "method": "One cell of this glass, which learned potentials quenched from the melt and DFT then relaxed. One cell's values scatter about the glass's. Springs kept the hot anions from pairing. So fast a quench leaves more disorder than a real glass has, and the composition may really crystallise or unmix. VASP then calculated the cells in r²SCAN+rVV10 at one k-point, without spin. A cell counts as relaxed if no force is over 0.15 eV/Å. A learned potential proposes how the ions follow a strain or a field, and directions in which it slides are pinned. That can leave one cell's modulus a fifth too high. The moduli are Voigt's averages, an upper bound. Neighbours are counted within 1.32 times the cation's usual distance to its three nearest anions, and their means are over the cations. The mean bond length averages each kind of bond's median. The formation energy is from the elements' crystals and molecules, whose runs had their own cutoff and k-meshes, with no correction. The electrons' responses are plain r²SCAN's. The spectrum is of independent electrons on a finer mesh, with the empty bands raised by HSE06's shift. Tauc's line is fitted where α is 30,000 to 200,000 per cm, and no gap is given where it ends well below the cells' lowest transitions. The index is at 633 nm, from ε∞ in a finite field, with that spectrum's dispersion.", "check_against_measurements": {"summary": "Against measurements on dense films and bulk glasses of oxides and oxynitrides, this method's mean error, and its root-mean-square error in a change, were: density 1% low and 5% (45 cases); Young's modulus 18% low and 21% (29 cases); index 1% high and 3% (34 cases); dielectric constant κ 3% low and 37% (76 cases); Tauc gap 13% low and 23% (31 cases, and 1 with no value). Over amorphous materials of all sorts, they were 1% high and 2% for 50 bond lengths, and 1% high and 13% for 53 coordination numbers. No formation energy or thermal conductivity was compared.", "properties": {"density": {"bar": "met", "least_change_taken_as_resolved": "12%"}, "Young's modulus": {"bar": "missed, with an error in a change of 21% (23% among films), against a bar of 11% and 64% for predicting no change", "least_change_taken_as_resolved": "26%"}, "refractive index": {"bar": "missed, with an error in a change of 4.1% among films, against a bar of 3.5% and 19% for predicting no change", "least_change_taken_as_resolved": "7%"}, "dielectric constant κ": {"bar": "missed, with an error in a change of 37% (45% among films), against a bar of 15% and 90% for predicting no change", "least_change_taken_as_resolved": "57%"}, "Tauc gap": {"bar": "missed, with an error in a change of 23%, against a bar of 9% and 39% for predicting no change", "least_change_taken_as_resolved": "26%"}, "mean bond length": {"bar": "missed, with an error in a change of 2.7% among films, against a bar of 2% and 22% for predicting no change", "least_change_taken_as_resolved": "4%"}, "mean coordination number": {"bar": "missed, with an error in a change of 13% (15% among films), against a bar of 10% and 69% for predicting no change", "least_change_taken_as_resolved": "17%"}}}, "atoms_in_the_cell": {"O": 67, "Ta": 18, "Ti": 11}, "density_g_per_cm3": 6.012, "youngs_modulus_gpa": 73.31, "mean_coordination": 5.276, "mean_bond_length_angstrom": 1.918, "formation_energy_ev_per_atom": -3.085, "static_dielectric_constant": 17.596, "refractive_index": 2.113, "tauc_gap_ev": 4.502, "bulk_modulus_gpa": 40.493, "shear_modulus_gpa": 30.59, "electronic_dielectric_constant": 4.264, "hse06_gap_between_levels_at_gamma_ev": 4.472, "failures": [], "structure_from_the_learned_potential": {"cubic_cell_side_angstrom": 10.972, "positions_angstrom": {"O": [[5.304, 1.097, 7.516], [6.684, 10.806, 9.352], [10.35, 7.62, 7.238], [0.295, 3.586, 3.003], [5.93, 8.136, 3.452], [3.631, 5.1, 10.077], [9.215, 8.155, 3.243], [8.608, 6.47, 9.29], [3.975, 6.674, 5.197], [8.242, 5.974, 6.776], [4.929, 4.229, 5.937], [10.098, 10.715, 6.58], [10.796, 0.604, 4.34], [4.58, 9.639, 7.997], [10.554, 7.946, 0.578], [2.804, 9.048, 1.479], [1.504, 7.183, 3.179], [2.828, 8.179, 9.478], [9.335, 0.258, 1.085], [1.472, 5.925, 5.526], [7.625, 0.532, 7.121], [5.44, 9.893, 0.832], [2.74, 0.5, 8.798], [8.564, 10.388, 4.144], [3.423, 3.087, 8.204], [7.442, 3.325, 7.14], [4.018, 1.84, 5.324], [9.037, 2.103, 2.794], [9.493, 2.319, 5.779], [5.442, 5.001, 3.33], [3.1, 6.031, 7.79], [7.331, 6.361, 1.471], [9.941, 5.807, 2.064], [5.934, 5.634, 8.296], [6.976, 1.361, 0.996], [6.84, 1.484, 4.679], [3.519, 8.757, 4.02], [2.247, 2.798, 10.464], [5.64, 10.09, 5.586], [5.73, 2.831, 9.379], [5.025, 2.179, 3.018], [10.147, 4.36, 7.326], [2.033, 0.504, 6.355], [0.601, 5.889, 9.175], [9.468, 9.895, 9.482], [7.783, 8.801, 7.547], [2.59, 8.543, 6.614], [10.163, 4.929, 4.738], [0.345, 1.731, 8.147], [1.125, 2.956, 5.715], [2.788, 4.137, 3.807], [0.823, 9.591, 8.314], [8.326, 2.11, 9.665], [7.993, 4.053, 4.224], [6.335, 8.024, 9.62], [4.225, 1.598, 0.378], [0.853, 10.778, 10.754], [4.605, 7.117, 1.43], [1.88, 6.563, 0.51], [8.23, 8.915, 0.622], [8.638, 3.821, 1.149], [5.191, 4.149, 0.752], [10.603, 2.199, 10.862], [5.804, 7.472, 6.631], [0.514, 8.794, 4.996], [4.879, 10.697, 3.022], [0.253, 9.64, 2.201]], "Ta": [[8.679, 1.259, 4.403], [1.067, 1.512, 9.887], [8.742, 2.062, 0.556], [4.183, 3.288, 10.326], [7.041, 1.938, 8.306], [8.694, 4.304, 6.012], [4.481, 3.628, 4.161], [8.917, 7.338, 1.642], [9.514, 4.165, 2.916], [2.362, 6.379, 9.676], [2.123, 7.596, 5.019], [10.217, 9.88, 0.216], [4.662, 5.85, 6.885], [0.33, 1.263, 6.268], [3.5, 1.524, 7.326], [10.014, 6.055, 8.133], [10.39, 9.71, 3.854], [6.364, 10.056, 7.483]], "Ti": [[7.114, 7.023, 8.214], [6.733, 9.453, 10.587], [2.713, 9.468, 8.187], [5.1, 8.275, 4.936], [4.446, 8.814, 2.186], [1.396, 7.926, 1.594], [5.232, 0.676, 4.521], [1.042, 4.34, 4.605], [5.339, 0.91, 1.53], [10.131, 9.404, 7.797], [5.638, 5.674, 1.655]]}}, "structure_relaxed_by_dft": {"cubic_cell_side_angstrom": 11.028, "positions_angstrom": {"O": [[5.345, 1.101, 7.61], [6.712, 10.845, 9.425], [10.381, 7.697, 7.245], [0.32, 3.604, 3.037], [5.976, 8.197, 3.497], [3.527, 5.076, 10.117], [9.258, 8.227, 3.254], [8.619, 6.563, 9.308], [3.987, 6.718, 5.225], [8.277, 6.003, 6.8], [4.965, 4.253, 5.966], [10.123, 10.771, 6.57], [10.87, 0.61, 4.372], [4.562, 9.743, 7.974], [10.587, 7.983, 0.621], [2.842, 9.12, 1.526], [1.595, 7.212, 3.176], [2.836, 8.245, 9.492], [9.362, 0.224, 1.105], [1.478, 5.953, 5.537], [7.644, 0.557, 7.168], [5.482, 9.95, 0.853], [2.736, 0.491, 8.844], [8.62, 10.477, 4.148], [3.426, 3.071, 8.224], [7.525, 3.344, 7.213], [4.092, 1.838, 5.374], [9.127, 2.105, 2.81], [9.565, 2.328, 5.834], [5.466, 5.016, 3.34], [3.108, 6.088, 7.833], [7.358, 6.371, 1.504], [9.975, 5.847, 2.146], [5.938, 5.68, 8.336], [7.031, 1.388, 1.046], [6.89, 1.487, 4.682], [3.562, 8.815, 4.059], [2.26, 2.726, 10.509], [5.684, 10.155, 5.616], [5.747, 2.902, 9.403], [5.046, 2.174, 3.027], [10.208, 4.417, 7.377], [2.054, 0.511, 6.378], [0.56, 6.02, 9.218], [9.526, 9.931, 9.516], [7.791, 8.866, 7.555], [2.579, 8.585, 6.632], [10.234, 4.925, 4.781], [0.336, 1.679, 8.187], [1.128, 2.961, 5.754], [2.828, 4.127, 3.861], [0.815, 9.69, 8.304], [8.349, 2.085, 9.756], [8.066, 4.015, 4.269], [6.32, 8.102, 9.625], [4.304, 1.6, 0.349], [0.84, 10.76, 10.806], [4.66, 7.18, 1.457], [1.896, 6.685, 0.49], [8.259, 8.923, 0.604], [8.753, 3.83, 1.157], [5.167, 4.205, 0.733], [10.668, 2.124, 10.912], [5.818, 7.494, 6.662], [0.524, 8.816, 4.99], [4.927, 10.749, 3.04], [0.254, 9.697, 2.221]], "Ta": [[8.745, 1.285, 4.439], [1.087, 1.431, 9.918], [8.83, 2.053, 0.582], [4.18, 3.295, 10.369], [7.073, 1.973, 8.382], [8.769, 4.319, 6.065], [4.528, 3.625, 4.192], [8.953, 7.362, 1.671], [9.582, 4.169, 2.953], [2.339, 6.439, 9.702], [2.143, 7.628, 5.031], [10.233, 9.897, 0.219], [4.666, 5.876, 6.912], [0.338, 1.261, 6.294], [3.533, 1.501, 7.364], [10.028, 6.136, 8.152], [10.443, 9.766, 3.874], [6.389, 10.142, 7.54]], "Ti": [[7.11, 7.078, 8.237], [6.754, 9.489, 10.648], [2.711, 9.517, 8.2], [5.129, 8.332, 4.976], [4.498, 8.875, 2.215], [1.423, 8.011, 1.62], [5.286, 0.666, 4.544], [1.062, 4.346, 4.64], [5.392, 0.918, 1.538], [10.172, 9.478, 7.815], [5.653, 5.699, 1.67]]}}, "run_times": ["melt and quench on the learned potential PET-MAD-S 1.6, 6 runs (96 to 99 atoms): 4,000 to 5,630 s each on 4 vCPUs (Intel Xeon).", "r²SCAN+rVV10 relaxation in VASP, 6 runs (96 to 99 atoms): 530 to 2,783 s each on 16 vCPUs (AMD EPYC).", "r²SCAN response to a field in VASP, 4 runs (96 to 99 atoms): 1,227 to 3,271 s each on 16 vCPUs (AMD EPYC, Intel Xeon).", "r²SCAN+rVV10 force constants in VASP, 4 runs (96 to 99 atoms): 537 to 1,037 s each on 16 vCPUs (AMD EPYC, Intel Xeon).", "r²SCAN+rVV10 elastic constants in VASP, 6 runs (96 to 99 atoms): 949 to 2,565 s each on 16 vCPUs (AMD EPYC, Intel Xeon).", "HSE06 levels in VASP, 4 runs (96 to 99 atoms): 167 to 319 s each on 16 vCPUs (AMD EPYC, Intel Xeon).", "r²SCAN optical spectrum in VASP, 4 runs (96 to 99 atoms): 549 to 1,067 s each on 16 vCPUs (AMD EPYC)."]}